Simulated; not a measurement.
{"formula": "NbSe2", "space_group": "P-3m1", "property": "orbital make-up of the electronic states", "method": {"name": "r²SCAN+rVV10, with Löwdin's projections of the states", "program": "our DFT code", "known_error": "In our tests on 61 crystals, our DFT code and VASP agreed within 0.05 eV on a centre and 1 point on a share nine times in ten, but another choice of orbitals often changes a share by 10 to 60% of itself, and typically moves a centre by 0.1 eV, or by 0.3 for an early metal's d and 0.7 for a metal's p."}, "notes": ["Our DFT code projects the states on free atoms' orbitals, made orthogonal by Löwdin's method, and our own script averages over energy, so counts and shares are approximate.", "A shell's centre is the mean energy of the middle 80% of its filled states, over all its element's atoms, and its marks are the means around their 10% and 90% points. Its count includes its share of the bonds, so a formally empty shell has one too.", "Energies are from the Fermi level, and states are counted down to −17 eV. A shell may have gaps between its marks, so its centre is a mean and needn't be a level. Weight in a distant band can pull a mark far out, and the centre too.", "Densities of states are of both spins, and are converged to about 5%, except beside narrow peaks and in dips. Those at the Fermi level are averaged over about 0.1 eV, so beside a steep edge they take in its tail.", "The rest of the states lies in shells that aren't named, such as most elements' outer s, or in no orbital, as between the atoms. Most metals' empty p shells aren't projected on, so their neighbours' counts and shares take in part of that weight.", "These states are calculated without spin–orbit coupling, which would split Se 4p."], "structure": {"cell": {"a": 3.486, "c": 6.28}, "sites": [["Nb", "1a", 0, 0, 0], ["Se", "2d", "1/3", "2/3", 0.2626]], "relaxed_in": "r²SCAN+rVV10", "starting_structure": "a calculated one from the Materials Project"}, "values": {"filled_shells": {"Nb 4d": {"electrons_per_atom": 4.1, "centre_eV": null, "lower_mark_eV": null, "upper_mark_eV": -0.4}, "Se 4p": {"electrons_per_atom": 4.3, "centre_eV": -3.5, "lower_mark_eV": -5.4, "upper_mark_eV": -1.5}}, "states_at_the_fermi_level_per_eV_per_atom": 0.6, "mean_states_per_eV_per_atom_in_ranges_from_the_fermi_level": {"−1.5 to 0 eV": 0.36, "−0.3 to 0 eV": 0.53, "0 to 0.3 eV": 0.64, "0 to 1.5 eV": 0.6}, "shares_at_the_fermi_level_percent": {"Nb 4d": 71, "Se 4p": 26, "the rest": 3}, "states_at_the_fermi_level_per_eV_per_atom_of_its_element": {"Nb 4d": 1.26, "Se 4p": 0.23}}, "ground_state": {"method": "r²SCAN+rVV10", "program": "our DFT code", "energy_above_hull_meV_per_atom": 46, "magnetic_order": "none"}, "notes_on_the_results": {"notes": ["Part of Nb 4d lies far down, among the s bands, which pull its lower mark down to −8.6 eV, and can pull its centre too, which comes out at −3.31 eV, so neither is given as a value.", "Within 1.5 eV of the Fermi level the density of states, per eV and atom and averaged over about 0.1 eV, is highest (0.89) at the upper end of that range. Within 1.5 eV of the Fermi level it is lowest (0.23) at −1.10 eV.", "The remaining notes are on the crystal's structure and ground state.", "The crystal lies 46 meV per atom above another structure of this formula, a measured one (COD 1539310) in space group P6_3/mmc."]}, "run_times": {"this_property": ["Our DFT code, r²SCAN+rVV10 single point with density of states (3 atoms, 864 k-points, 5,324-point k-mesh for the density of states): 15 s on 4 vCPUs (AMD EPYC)."]}}